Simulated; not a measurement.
{"formula": "NbRh3", "space_group": "P6_3/mmc", "property": "plasma frequency and Fermi velocity", "method": {"name": "r²SCAN", "program": "The DFT code and BoltzTraP2 26.3.1", "known_error": "In our tests on 28 metals, its plasma frequencies missed the measured ones by 13% in the median and were mostly too high, most of all in the magnets Fe and FeSn, at 1.7 and 2.6 times the measured."}, "notes": ["BoltzTraP2 interpolated the bands from 6240 irreducible k-points. The sums over the Fermi surface are at 300 K, without spin–orbit coupling. The plasma frequency is Drude's, unscreened. All electrons are taken to have one mean free path λ, which isn't calculated. Correlations that make electrons heavier are left out."], "structure": {"cell": {"a": 5.502, "c": 4.409}, "sites": [["Nb", "2c", "1/3", "2/3", 0.25], ["Rh", "6h", 0.8357, 0.6714, 0.25]], "relaxed_in": "r²SCAN", "starting_structure": "a calculated one from the Materials Project"}, "values": {"plasma_frequency_eV": 5.35, "rms_fermi_velocity_1e5_m_per_s": 5.19, "resistivity_times_mean_free_path_1e-16_ohm_m2": 9.3, "lowest_plasma_frequency_eV": 5.26, "highest_plasma_frequency_eV": 5.54, "resistivity_times_mean_free_path_along_best_axis_1e-16_ohm_m2": 8.37, "resistivity_times_mean_free_path_along_worst_axis_1e-16_ohm_m2": 9.85}, "ground_state": {"method": "r²SCAN", "program": "dft", "energy_above_hull_meV_per_atom": 15, "magnetic_order": "none"}, "notes_on_the_results": {"notes": ["The plasma frequency is 5.26 eV in the ab plane and 5.54 along c, with a root mean square of 5.35. On their own k-mesh, these sums have 0.59 states per eV and atom at the Fermi level.", "The resistivity times λ is 9.85 × 10⁻¹⁶ Ω m² in the ab plane and 8.37 along c, with a harmonic mean of 9.30.", "The remaining notes are on the crystal's structure and ground state.", "The crystal lies 15 meV per atom above another structure of this formula, one from the Materials Project in space group P6_3/mmc too but with its atoms arranged differently."]}, "run_times": {"this_property": ["r²SCAN single point with band energies, 2 runs (8 atoms, 441 k-points): 20 s (bands at 152 k-points) and 26 s (bands at 72 k-points) on 4 vCPUs (Intel Xeon).", "r²SCAN single point with band energies, 15 runs (8 atoms, 441 k-points): from 8 s (bands at 363 k-points) to 32 s (bands at 1,040 k-points) on 16 vCPUs (Intel Xeon), summing to 4.7 min.", "BoltzTraP2, band interpolation and Boltzmann transport, 5 runs (8 atoms, 8 bands): from 7 s (72 irreducible k-points) to 51 s (2,268 irreducible k-points) on 4 vCPUs (AMD EPYC), summing to 90 s.", "BoltzTraP2, band interpolation and Boltzmann transport (8 atoms, 8 bands, 6,240 irreducible k-points): 4.0 min on 32 vCPUs (AMD EPYC).", "Together these used 3.5 vCPU-hours."]}}